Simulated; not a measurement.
{"formula": "Rb2Mn2C12O12·2H2O", "space_group": "P2_1/c", "property": "band gap and magnetic moments under pressure", "method": {"name": "r²SCAN+rVV10, from cells of slightly less and more volume with the shape and atoms relaxed, at 0 K", "program": "dft", "known_error": "In our tests of r²SCAN on nine mostly stiff crystals without moments, the gap's dE/d ln V was on average 1.0 eV from the measured one and its dE/dP 7 meV per GPa, though a soft crystal's error per GPa can be many times that, and those tests say nothing of a magnet's slopes."}, "notes": ["The remaining notes are on the crystal's structure and ground state.", "Without a U, the gap in r²SCAN+rVV10 of a compound with moments on an open d shell can be several times too narrow.", "r²SCAN+rVV10 can choose the wrong magnetic order, or give one to a crystal that really has none."], "caution": "Some of these results are doubtful; see the notes after them.", "values": {"gap_slope_with_pressure_meV_per_GPa": -132, "gap_slope_with_log_volume_eV": 5.4, "least_direct_gap_slope_with_log_volume_eV": null, "log_moment_slope_with_log_volume": 0.03, "hydrostatic_bulk_modulus_GPa": 41.0}, "structure": {"cell": {"a": 8.369, "b": 10.937, "c": 9.347, "beta": 118.32}, "sites": [["Rb", "4e", 0.1247, 0.1785, 0.1326], ["Mn", "4e", 0.4178, 0.5985, 0.6817], ["H", "4e", 0.3808, 0.1093, 0.4828], ["H", "4e", 0.418, 0.2478, 0.5228], ["C", "4e", 0.0564, 0.5594, 0.9012], ["C", "4e", 0.1251, 0.6128, 0.7921], ["C", "4e", 0.1179, 0.0096, 0.6682], ["C", "4e", 0.1724, 0.5528, 0.0684], ["C", "4e", 0.2422, 0.0302, 0.8474], ["C", "4e", 0.3441, 0.6266, 0.1367], ["O", "4e", 0.0448, 0.6997, 0.7016], ["O", "4e", 0.2103, 0.5267, 0.4478], ["O", "4e", 0.2615, 0.5549, 0.7993], ["O", "4e", 0.3283, 0.7317, 0.0761], ["O", "4e", 0.3664, 0.1088, 0.8829], ["O", "4e", 0.3871, 0.1718, 0.559], ["O", "4e", 0.4899, 0.5845, 0.2482]], "relaxed_in": "r²SCAN+rVV10", "starting_structure": "a measured one from the Crystallography Open Database"}, "ground_state": {"method": "r²SCAN+rVV10", "program": "dft", "energy_above_hull_meV_per_atom": 123, "band_gap_eV": 1.84, "magnetic_order": "antiferromagnetic"}, "notes_on_the_results": {"notes": ["With 2% less and more volume (steps of 0.02 in ln V), and the shape and atoms relaxed, in the same magnetic order, the pressure changes by +0.86 and −0.78 GPa, which is a bulk modulus of 41.0 GPa. Each 1% of volume changes a by 0.39%, b by 0.50% and c by 0.18%, and the angles too.", "The r²SCAN+rVV10 gap changes by −108 meV when squeezed and by +108 meV when stretched, so dE/d ln V is 5.40 eV and dE/dP is −131.7 meV per GPa.", "The least direct gap changes by −103 meV when squeezed and by +128 meV when stretched. Those make no single slope. The squeezed side alone gives a dE/d ln V of 5.17 eV and the stretched side 6.38, and neither counts as a result.", "The integral of the spin density's size, which is 0.29 μB per atom, changes by −0.07% when squeezed and by +0.06% when stretched, so d ln m/d ln V is 0.03."]}, "run_times": {"this_property": ["r²SCAN+rVV10 relaxation in a fixed cell, 9 runs (68 atoms, 60 k-points, spin-polarised): from 3.4 min (6 steps) to 12 min (9 steps) on 16 vCPUs, summing to 68 min.", "r²SCAN+rVV10 single point with band energies, 3 runs (68 atoms, 60 k-points, spin-polarised): from 52 s (bands at 23 k-points) to 2.6 min (bands at 27 k-points) on 16 vCPUs, summing to 5.9 min.", "Together these used 20 vCPU-hours."]}}